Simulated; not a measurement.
{"formula": "SrGa2Ge2", "space_group": "Pnma", "property": "optical response and colour of a metal", "method": {"name": "r²SCAN", "program": "dft", "known_error": "In our tests on 21 metals, its reflectance near 633 nm missed the measured one by 4 percentage points in the median, but by 19 to 28 in copper, TiN and AuAl₂, and in an earlier test by 38 in VN."}, "notes": ["The spectrum is that of independent particles, without local fields or spin–orbit coupling. The free electrons' damping isn't calculated, but taken as 0.1 eV. The transitions between bands are smeared by 0.1 eV, and their lifetimes, which would smooth peaks and dips, are left out.", "A reflectance is a flat surface's at normal incidence, and the colour is that of its mirror reflection in daylight. They and ε are means over polarisations. The film is free-standing and has that mean ε, and the sunlight is AM1.5G. The sphere is far smaller than the wavelength, and a value for a range is a mean over photon energy.", "The lowest plasmon is taken as the first energy at which ε₁ rises through zero with an ε₂ under 2, or under 5 if that zero is sharp. The strongest peak of energy loss can lie far higher. Over 8 eV ε₁ often grazes zero, so the plasmon can be many eV wide, and another zero could have counted. Its energy hasn't been tested against measurement."], "values": {"unscreened_plasma_energy_of_free_electrons_eV": 2.01, "least_unscreened_plasma_energy_over_polarisations_eV": 1.35, "polarisation_of_plasmon_and_onset": "along b", "lowest_plasmon_eV": 13.51, "interband_onset_eV": null, "reflectance_percent": {"450 nm": 59, "550 nm": 56, "633 nm": 52, "650 nm": 51}, "permittivity_at_633_nm": {"ε1": 25, "ε2": 23}, "interband_ε2": {"0.5 eV": 14, "0.75 eV": 7.8, "1 eV": 9.4, "1.25 eV": 11, "1.5 eV": 14, "2 eV": 25, "3 eV": 24, "5 eV": 7.4}, "colour_CIELAB": {"L*": 79, "a*": -1, "b*": -3, "C*": 3}, "sunlight_absorbed_by_an_opaque_piece_percent": 50, "daylight_through_a_10_nm_film_percent": 13, "width_of_hyperbolic_range_eV": 0.02, "absorption_of_a_small_sphere_in_water_um2_per_um3": {"400 to 700 nm": 7.6, "700 to 1350 nm": 2.5}, "mean_interband_ε2_from_800_to_2500_nm": 10}, "structure": {"cell": {"a": 10.046, "b": 4.248, "c": 10.746}, "sites": [["Sr", "4c", 0.2494, 0.25, 0.1716], ["Ga", "4c", 0.0427, 0.25, 0.8715], ["Ga", "4c", 0.1121, 0.25, 0.4494], ["Ge", "4c", 0.3617, 0.25, 0.4582], ["Ge", "4c", 0.4734, 0.25, 0.8493]], "relaxed_in": "r²SCAN", "starting_structure": "a calculated one from the Alexandria database"}, "ground_state": {"method": "r²SCAN", "program": "dft", "energy_above_hull_meV_per_atom": 20, "magnetic_order": "none"}, "notes_on_the_results": {"notes": ["The free electrons' plasma energy is 2.01 eV (1.6 along a, 2.8 along b and 1.4 along c). The plasmon is given for light polarised along b, where the crystal conducts best. That polarisation's ε₁ first rises through zero at 0.74 eV, but with an ε₂ of 11 that is too damped to count as a plasmon. The lowest zero that is sharp, or has little loss, is the plasmon at 13.51 eV.", "Up to 8 eV, the mean ε₂ of the transitions between bands has a local peak of 31 at 2.2 eV. For light polarised along b, the ε₂ of the transitions between bands is already over 1 at 0.3 eV, the lowest energy that is looked at, so no onset is given. A clear window, in which it stays under 1 just above the plasmon, is looked for only where the plasmon lies under 5 eV.", "At 633 nm, depending on the polarisation, it reflects 52% along a, 48% along b and 57% along c, a contrast of 9 points.", "The absorption of a small sphere of it in water has no strong, clear peak between 0.5 and 5 eV, but rises to 60 μm² per μm³ by 5 eV. The sphere's plasmon needs ε₁ near −3.5 and a small ε₂.", "From 2.63 eV to 3.11 eV, ε₁ is negative for one polarisation and positive for another, and that is the widest of several such stretches. But to count as hyperbolic it has to be larger in size than ε₂ in both, and no such range is 0.05 eV wide. Within that stretch it comes nearest at 2.84 eV, where ε is −1.4 + 24i along a, 6.5 + 31i along b and −4.3 + 25i along c."]}, "run_times": {"this_property": ["r²SCAN single point with independent-particle optics (20 atoms, 126 k-points, 63-point k-mesh for the optics, 278 bands, k·p interpolation between the k-points): 2.1 min on 16 vCPUs (Intel Xeon)."]}}